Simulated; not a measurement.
{"what": "The passage of one Bi atom through monolayer GaSe with no defect.", "series": ["Metals through monolayer GaSe with no defect (the metal changes)", "Bi through openings in monolayer GaSe (the opening changes)", "Bi through sheets with no defect (the sheet changes)"], "method": "Plane-wave PAW DFT in our DFT code, with a smooth cutoff about 450 eV, Gaussian smearing of 0.01 eV, a dipole correction and a search for lower electronic states at each minimum and top. Structures, and every value that names no other method, are from r²SCAN+rVV10 on Γ alone, at its own lattice constant. The values of HSE06+rVV10, rev-vdW-DF2, RPBE are single points at those structures, and not their own minima or saddles. HSE06's rVV10 has our DFT code's own fitted damping. RPBE has no dispersion. Each value under energies includes the change that r²SCAN+rVV10 gave on a Γ-centred 3×3 k-mesh. The periodic cell is neutral, with one guest, and the sheet free-standing, with no substrate, metal film or field. Energies are static, with no zero-point or thermal terms, and with collinear spin and no spin–orbit coupling.", "search": "The learned potential PET-MAD-S 1.6 proposed the structures: it dropped the atom on up to ten spots of each face (or of one, where they're alike) and put it at 16 random places in the sheet, all within 2.8 Å of the cell's middle, and relaxed 8 ways through, of which 2 had their minima relaxed in DFT. The minima and tops given here were then relaxed in r²SCAN+rVV10, with every atom free and the cell fixed, the tops by a climbing elastic band. The atom was also dropped on any of the usual sites that those lacked in r²SCAN+rVV10 itself. The path is the lowest over all those hops, which may be joined through copies by symmetry. Hops that looked far lower than the highest weren't climbed. No path was tried on which the atom stays behind in place of one of the sheet's, so a lower route may exist. The landings and the path were chosen on the coarser k-mesh. In choosing the deepest minimum, one more within 0.15 eV of the lowest was also compared on the finer one.", "lab_check": "The barriers are unchecked, as we found no measured one for a metal's passage through a known opening. Against related measurements, mostly on supported sheets or bulk crystals, r²SCAN+rVV10 missed two of our marks. Taking a top under the free atom's energy plus 0.3 eV as passable, it gave 4 of 5 reported outcomes (3 of them inferred with DFT's help), but not the only one that was blocked, Au at bilayer silica. For K on graphene it gave a binding 46% (0.46 eV) stronger, and a height just over 7% lower, than those on graphite, against marks of 25% and 7%. It met our marks on 6 bond lengths in graphene's holes (1.2% off on average; 4 are EXAFS fits of N-doped carbon powders) and on adatoms' sites and magnetism (5 of 6 right, but not Co's site).", "known_errors": "The search can miss a lower path or minimum. A second one, with other random starts and twice the effort, moved 5 of 58 random cases' barriers by over 0.1 eV: one down by 0.4 eV (53%), and four up by 8 to 14%. Another learned potential led DFT to a barrier over 0.1 eV lower in 2 of 27 (by 4 to 5%), and to such a deeper minimum in 1 of 28 (by 7% of its binding). Cells about twice as large moved 10 barriers by 0.05 eV on average (1.5% of their mean, but 45% of the smallest), and their binding energies by up to 7%, though the cases that depend most on the k-mesh weren't among them. In 4 cases VASP, on the same structures, differed by up to 0.02 eV in the barrier (at most 8%) and up to 0.13 eV in the binding energy (29% of that one).", "definitions": "A minimum counts if the guest has pulled none of the sheet's atoms from its place, or else only where no other was found. A landing is the lowest such one that an atom dropped from that side relaxed into, which can lie within the sheet, or at which the proposed paths stopped at over 2.9 Å from the middle on that side, if the way from there has the same top. A barrier is the path's top over that landing, so it leaves out the energy to get away again afterwards. The binding energy is the free atom's and the empty sheet's, less that of the deepest minimum that counts, which needn't lie on the path. A height is over the sheet's middle plane, as that lies about the atom. The solid metal is rhombohedral Bi. An atom is out of its place if it has lost over half of its bonds or, except at a landing, if the guest has taken its site. Such exchanges weren't searched for, and can lie much deeper.", "empty_sheet": {"cell": "Ga32Se32", "unstrained_lattice_constant_A": 3.751, "faces_are_alike": true, "widest_straight_channel_radius_to_the_nuclei_A": 2.17, "cell_moment_muB": {"r²SCAN+rVV10": 0.0, "HSE06+rVV10": 0.0, "rev-vdW-DF2": 0.0, "RPBE": 0.0}, "highest_filled_and_lowest_empty_level_from_the_upper_vacuum_eV": {"r²SCAN+rVV10": [-6.15, -3.47], "HSE06+rVV10": [-6.45, -3.37]}}, "free_atom_moment_muB": {"r²SCAN+rVV10": 3.0, "HSE06+rVV10": 3.0, "rev-vdW-DF2": 3.0, "RPBE": 3.0}, "outcome": "In r²SCAN+rVV10 the cell's moment is 3 μB at the upper landing and 1 at the top, so the barrier assumes that the spin changes freely on the way.", "energies": {"barrier_from_above_eV": {"r²SCAN+rVV10": 2.54, "HSE06+rVV10": 2.22, "rev-vdW-DF2": 2.05, "RPBE": 2.62}, "binding_energy_eV": {"r²SCAN+rVV10": 0.23, "HSE06+rVV10": 0.28, "rev-vdW-DF2": 0.28, "RPBE": -0.08}, "top_over_the_free_atom_eV": {"r²SCAN+rVV10": 2.3, "HSE06+rVV10": 1.94, "rev-vdW-DF2": 1.77, "RPBE": 2.7}, "deepest_minimum_over_the_solid_metal_eV": {"r²SCAN+rVV10": 2.31}, "top_over_the_solid_metal_eV": {"r²SCAN+rVV10": 4.85}}, "agreement": {"barrier_from_above": "The 4 functionals span 0.57 eV (22% of r²SCAN+rVV10's value), and agree on the sign.", "binding_energy": "The 4 functionals span 0.36 eV (157% of r²SCAN+rVV10's value), and differ in sign.", "top_over_the_free_atom": "The 4 functionals span 0.93 eV (40% of r²SCAN+rVV10's value), and agree on the sign."}, "rates": {"about": "log₁₀ of the passages a second of an atom at the upper landing, by Arrhenius's law with an assumed, and not calculated, attempt frequency of 10¹³ per second. It leaves out getting away on the far side, and the atom's leaving by easier ways.", "at_100_C": {"r²SCAN+rVV10": -21.3, "HSE06+rVV10": -17.0, "rev-vdW-DF2": -14.7, "RPBE": -22.4, "spread_in_decades": 7.7}, "at_400_C": {"r²SCAN+rVV10": -6.0, "HSE06+rVV10": -3.6, "rev-vdW-DF2": -2.3, "RPBE": -6.6, "spread_in_decades": 4.3}}, "landing_from_above": {"height_A": 5.45, "nearest_neighbours_A": {"Se": [3.77, 3.77, 3.77]}, "guest_hirshfeld_moment_muB": 2.68, "guest_bader_charge_e": 0.06, "largest_move_of_a_sheet_atom_A": 0.01, "cell_moment_muB": {"r²SCAN+rVV10": 3.0, "HSE06+rVV10": 3.0, "rev-vdW-DF2": 3.0, "RPBE": 3.0}, "highest_filled_and_lowest_empty_level_from_the_upper_vacuum_eV": {"r²SCAN+rVV10": [-5.26, -3.55], "HSE06+rVV10": [-5.48, -3.46]}}, "top_of_the_path": {"height_A": -0.13, "nearest_neighbours_A": {"Ga": [2.73, 2.77, 2.79], "Se": [2.8, 2.95]}, "guest_hirshfeld_moment_muB": 0.28, "guest_bader_charge_e": 0.17, "sheet_bonds_opened": ["Ga–Se from 2.46 to 4.01 Å", "Ga–Se from 2.46 to 4.05 Å"], "largest_move_of_a_sheet_atom_A": 1.14, "cell_moment_muB": {"r²SCAN+rVV10": 1.0, "HSE06+rVV10": 1.0, "rev-vdW-DF2": 1.0, "RPBE": 1.0}, "highest_filled_and_lowest_empty_level_from_the_upper_vacuum_eV": {"r²SCAN+rVV10": [-5.23, -4.69], "HSE06+rVV10": [-5.43, -4.62]}, "energy_of_bending_the_sheet_alone_eV": 4.29}, "path": {"about": "From above to below, in r²SCAN+rVV10, without the finer mesh. Energies count from the landing from above, and the images' include the smearing's entropy.", "steps": [{"minimum_eV": 0.0, "height_A": 5.45, "nearest_neighbours_A": {"Se": [3.77, 3.77, 3.77]}}, {"hop": "climbed", "top_eV": 0.46, "images_height_A": [5.45, 5.46, 5.5, 4.97, 4.86], "images_eV": [0.0, 0.02, 0.07, 0.46, 0.42], "images_cell_moment_muB": [3.0, 3.0, 3.0, 3.0, 1.0]}, {"minimum_eV": 0.42, "height_A": 4.86, "nearest_neighbours_A": {"Se": [2.68]}}, {"hop": "climbed", "top_eV": 0.94, "images_height_A": [4.86, 4.85, 4.44, 4.09, 3.89, 3.8], "images_eV": [0.42, 0.43, 0.73, 0.94, 0.73, 0.64], "images_cell_moment_muB": [1.0, 1.0, 1.0, 1.0, 1.0, 1.0]}, {"minimum_eV": 0.64, "height_A": 3.8, "nearest_neighbours_A": {"Se": [2.63], "Ga": [2.68]}}, {"hop": "climbed", "top_eV": 1.08, "images_height_A": [3.8, 3.69, 3.46, 3.35, 3.4], "images_eV": [0.64, 0.7, 1.08, 0.96, 0.9], "images_cell_moment_muB": [1.0, 1.0, 1.0, 1.0, 1.0]}, {"minimum_eV": 0.9, "height_A": 3.4, "nearest_neighbours_A": {"Se": [2.56], "Ga": [2.83, 2.83]}}, {"hop": "climbed", "top_eV": 1.34, "images_height_A": [3.4, 3.0, 2.69, 2.32, 2.23], "images_eV": [0.9, 1.34, 1.26, 1.11, 1.09], "images_cell_moment_muB": [1.0, 1.0, 1.0, 1.0, 1.0]}, {"minimum_eV": 1.09, "height_A": 2.23, "nearest_neighbours_A": {"Se": [2.53], "Ga": [2.65, 2.65, 2.69]}}, {"hop": "climbed", "top_eV": 2.34, "images_height_A": [2.23, 1.76, 0.64, 0.23, -0.13, -0.52, -1.29, -1.97, -2.23], "images_eV": [1.09, 1.55, 1.89, 2.3, 2.34, 1.96, 1.71, 1.24, 1.09], "images_cell_moment_muB": [1.0, 1.0, 1.0, 1.0, 1.0, 1.0, 1.0, 1.0, 1.0]}, {"minimum_eV": 1.09, "height_A": -2.23, "nearest_neighbours_A": {"Se": [2.53], "Ga": [2.65, 2.65, 2.69]}}, {"hop": "a copy of another by symmetry", "top_eV": 1.34, "images_height_A": [-2.23, -2.32, -2.69, -3.0, -3.4], "images_eV": [1.09, 1.11, 1.26, 1.34, 0.9], "images_cell_moment_muB": [1.0, 1.0, 1.0, 1.0, 1.0]}, {"minimum_eV": 0.9, "height_A": -3.4, "nearest_neighbours_A": {"Se": [2.56], "Ga": [2.83, 2.83]}}, {"hop": "climbed", "top_eV": 1.08, "images_height_A": [-3.4, -3.35, -3.46, -3.69, -3.8], "images_eV": [0.9, 0.96, 1.08, 0.69, 0.64], "images_cell_moment_muB": [1.0, 1.0, 1.0, 1.0, 1.0]}, {"minimum_eV": 0.64, "height_A": -3.8, "nearest_neighbours_A": {"Se": [2.63], "Ga": [2.68]}}, {"hop": "climbed", "top_eV": 0.94, "images_height_A": [-3.8, -3.84, -4.09, -4.37, -4.86], "images_eV": [0.64, 0.66, 0.94, 0.85, 0.42], "images_cell_moment_muB": [1.0, 1.0, 1.0, 1.0, 1.0]}, {"minimum_eV": 0.42, "height_A": -4.86, "nearest_neighbours_A": {"Se": [2.68]}}, {"hop": "a copy of another by symmetry", "top_eV": 0.46, "images_height_A": [-4.86, -4.97, -5.5, -5.46, -5.45], "images_eV": [0.42, 0.46, 0.07, 0.02, 0.0], "images_cell_moment_muB": [1.0, 3.0, 3.0, 3.0, 3.0]}, {"minimum_eV": 0.0, "height_A": -5.45, "nearest_neighbours_A": {"Se": [3.77, 3.77, 3.77]}}], "higher_paths_tops_eV": [2.61]}, "structures": {"about": "Cartesian positions in Å, from r²SCAN+rVV10, of the guest and of 24 of the sheet's atoms about its way.", "cell": [[15.003, 0.0, 0.0], [-7.501, 12.993, 0.0], [0.0, 0.0, 19.0]], "empty": ["Ga 0.00 2.17 1.22", "Ga 0.00 2.17 -1.22", "Se 1.88 1.08 2.37", "Se 1.88 1.08 -2.37", "Ga 1.88 -1.08 1.22", "Ga 1.88 -1.08 -1.22", "Se 3.75 -2.17 2.37", "Se 3.75 -2.17 -2.37", "Ga 3.75 2.17 1.22", "Ga 3.75 2.17 -1.22", "Se -3.75 -2.17 2.37", "Se -3.75 -2.17 -2.37", "Ga -3.75 2.17 1.22", "Ga -3.75 2.17 -1.22", "Se -1.88 1.08 2.37", "Se -1.88 1.08 -2.37", "Ga 0.00 -4.33 1.22", "Ga 0.00 -4.33 -1.22", "Se 1.88 -5.41 2.37", "Se 1.88 -5.41 -2.37", "Ga -1.88 -1.08 1.22", "Ga -1.88 -1.08 -1.22", "Se 0.00 -2.17 2.37", "Se 0.00 -2.17 -2.37"], "landing_from_above": ["Bi 0.00 0.00 5.46", "Ga 0.00 2.17 1.22", "Ga 0.00 2.17 -1.21", "Se 1.88 1.09 2.38", "Se 1.87 1.08 -2.37", "Ga 1.88 -1.08 1.22", "Ga 1.88 -1.08 -1.21", "Se 3.75 -2.17 2.38", "Se 3.75 -2.16 -2.37", "Ga 3.76 2.17 1.21", "Ga 3.76 2.17 -1.22", "Se -3.75 -2.17 2.38", "Se -3.75 -2.16 -2.37", "Ga -3.76 2.17 1.21", "Ga -3.76 2.17 -1.22", "Se -1.88 1.09 2.38", "Se -1.87 1.08 -2.37", "Ga 0.00 -4.34 1.21", "Ga 0.00 -4.34 -1.22", "Se 1.87 -5.42 2.37", "Se 1.88 -5.41 -2.38", "Ga -1.88 -1.08 1.22", "Ga -1.87 -1.08 -1.21", "Se 0.00 -2.17 2.38", "Se 0.00 -2.16 -2.37"], "top_of_the_path": ["Bi 0.06 -1.72 -0.24", "Ga -0.02 2.07 1.17", "Ga 0.01 2.09 -1.27", "Se 1.91 0.91 2.09", "Se 1.93 1.36 -2.72", "Ga 2.58 -0.76 0.39", "Ga 2.38 -0.96 -2.09", "Se 3.63 -2.12 2.12", "Se 4.23 -2.31 -2.82", "Ga 3.74 2.18 1.08", "Ga 3.79 2.24 -1.36", "Se -4.15 -2.29 2.80", "Se -3.68 -2.16 -2.20", "Ga -3.76 2.19 1.34", "Ga -3.75 2.20 -1.10", "Se -1.88 1.23 2.61", "Se -1.95 0.97 -2.23", "Ga -0.17 -4.41 1.47", "Ga 0.08 -4.38 -1.08", "Se 1.91 -5.37 2.37", "Se 1.87 -5.43 -2.34", "Ga -2.33 -1.05 1.82", "Ga -2.48 -0.80 -0.61", "Se -0.38 -2.26 2.63", "Se 0.52 -2.17 -2.96"]}, "run_times": ["relaxation with r²SCAN+rVV10 in our DFT code (4 atoms): 10 s on 8 vCPUs (AMD EPYC).", "starting structures, relaxed by the learned potential PET-MAD-S 1.6 (64 atoms): 26 s on 4 vCPUs (AMD EPYC).", "r²SCAN+rVV10 relaxations in our DFT code, with searches for lower electronic states, 18 runs (64 to 65 atoms): 45 to 1,009 s each on 16 vCPUs (AMD EPYC, AMD EPYC 9755, Intel Xeon, Intel Xeon 6975P-C).", "a search for resting places and paths, by the learned potential PET-MAD-S 1.6 (65 atoms): 917 s on 8 vCPUs (Intel Xeon).", "r²SCAN+rVV10 climbing elastic band in our DFT code, with a search for lower electronic states at its top, 12 runs (65 atoms): 514 to 2,436 s each on 16 vCPUs (AMD EPYC, AMD EPYC 9755, Intel Xeon).", "single points in our DFT code, with searches for lower electronic states, by r²SCAN+rVV10, rev-vdW-DF2, RPBE, 5 runs (1 to 65 atoms): 51 to 1,172 s each on 16 vCPUs (AMD EPYC, AMD EPYC 9755, Intel Xeon, Intel Xeon 6975P-C).", "HSE06+rVV10 single point in our DFT code, started from r²SCAN+rVV10's, with searches for lower electronic states, 2 runs (65 atoms): 938 to 1,072 s each on 16 vCPUs (AMD EPYC 9755, Intel Xeon).", "single points in our DFT code, with searches for lower electronic states, by r²SCAN+rVV10 (64 atoms): 101 s on 16 vCPUs (Intel Xeon).", "HSE06+rVV10 single point in our DFT code, started from r²SCAN+rVV10's, with searches for lower electronic states, 2 runs (1 to 64 atoms): 17 to 24 s each on one H200.", "r²SCAN+rVV10 relaxation of the solid metal in our DFT code (2 atoms): 22 s on 8 vCPUs (AMD EPYC)."]}